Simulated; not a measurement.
{"formula": "Na2IrF6", "space_group": "P4_2/mnm", "property": "band gap", "method": {"name": "HSE06, without phonons or spin–orbit coupling", "program": "The DFT code (and the DFT code for the ground state's spin–orbit coupling)", "known_error": "In our one test on a magnet of a 4d or 5d metal HSE06's gap was about 2 eV wider than the measured one, and in 44 magnetic insulators of 3d metals it missed by 0.7 eV on average."}, "notes": ["Spin–orbit coupling, which is left out, may change this gap.", "An atomic sphere holds only a third to three quarters of a 4d or 5d ion's spin.", "The remaining notes are on the crystal's structure and ground state.", "The magnetic orders were compared without spin–orbit coupling, which is strong on Ir, and can change which is lowest.", "r²SCAN can choose the wrong magnetic order, or give one to a crystal that really has none."], "caution": "The crystal's structure or ground state is in some doubt; see the notes after the results.", "structure": {"cell": {"a": 4.983, "c": 10.082}, "sites": [["Na", "4e", 0, 0, 0.3338], ["Ir", "2a", 0, 0, 0], ["F", "4f", 0.2735, 0.2735, 0], ["F", "8j", 0.3155, 0.3155, 0.3549]], "relaxed_in": "r²SCAN", "starting_structure": "a calculated one from the Open Quantum Materials Database"}, "values": {"band_gap_eV": 2.1, "gap_type": "direct", "valence_top_at": "Γ", "conduction_bottom_at": "Γ", "least_direct_gap_eV": 2.1, "band_gap_with_spin_orbit_eV": null, "sizes_of_the_largest_moments_within_atomic_spheres_μB": {"Ir": 0.54}}, "ground_state": {"method": "r²SCAN", "program": "The DFT code, and the DFT code for spin–orbit coupling, in r²SCAN's locally collinear form", "energy_above_hull_meV_per_atom": 0, "band_gap_eV": 0.49, "band_gap_with_spin_orbit_eV": 0.89, "magnetic_order": "ferromagnetic", "kind_of_order_is_decided_in_this_method": false}, "notes_on_the_results": {"notes": ["Both edges belong to the minority spin.", "The valence bands are as high at Z, to within 0.01 eV.", "HSE06 with spin–orbit coupling isn't set up here for magnets. The change that the coupling makes in r²SCAN would leave a gap of 2.51 eV, but what it does to this partly filled shell there needn't hold in HSE06.", "The remaining notes are on the crystal's structure and ground state.", "The magnetic order is undecided, since the lowest states are too close to rank with confidence.", "Spin–orbit coupling takes the ground state's largest spin moment from 0.52 to 0.13 μB.", "The two runs' gaps are 0.92 eV with the coupling and 0.51 eV without it, and the gap that is given adds that change to the ground state's own.", "With spin–orbit coupling, Ir's spin density can point many ways within each atom, and r²SCAN has no unique form for that. The run with it takes the locally collinear form, which follows the spin's direction at each point. The gap and Ir's spin can depend strongly on that choice, and on the code. The projected form, which is the DFT code's default and takes only the spin along one axis, tends to give narrower gaps, and the multicollinear form wider ones. None is known to be the most accurate."]}, "run_times": {"this_property": ["HSE06 single point with band energies (18 atoms, 36 k-points, bands at 3 k-points, spin-polarised): 34 s on 16 vCPUs (AMD EPYC)."]}}